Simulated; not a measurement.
{"formula": "Ba4CaU3O12", "space_group": "C2/m", "property": "effective masses", "method": {"name": "r²SCAN+U without spin–orbit coupling or phonons, as the bare bands' conductivity masses, averaged over each edge's carriers at 300 K", "program": "The DFT code and BoltzTraP2 26.3.1"}, "notes": ["A carrier's mass is the harmonic mean over directions.", "The distance to the next band is the least at one k-point, among the states within 0.1 eV of the edge.", "A density-of-states mass is that of one band with both spins which would hold as many carriers.", "The moments are held in their order, which a real crystal may have lost at 300 K. Another order, even of nearly the same energy, can halve or double a heavy mass.", "Values are capped at 50 mₑ. A heavier mass is only rough, and the interpolation's noise can make it far too light.", "The calculated cell is nearly 4 copies of a smaller one. That folds the bands, so the next band can be the same one, brought from another wavevector.", "These masses can depend strongly on the U, and with the same U two codes differed by a quarter in one of our tests. Real carriers in such a crystal may hop as small polarons, which are left out.", "In reality an actinide's 5f bands are much changed by spin–orbit coupling and by correlation, which are left out, so the figures for any edge that is made of them are only a rough guide.", "The remaining notes are on the crystal's structure and ground state.", "The ground state's moments on uranium are the spins alone, without the orbital moments that spin–orbit coupling brings. The real moments on uranium, and their order, may be quite different, or they may vanish.", "The ground state's band edges weren't searched for again with spin–orbit coupling, so its gap with that may be too wide. The ground state's two gaps alone don't show whether spin–orbit coupling has inverted the bands.", "In our tests on UO₂, CeO₂ and CeF₃, the gap in r²SCAN+U was about 1 to 3 eV too narrow (against the measured gaps in Chen and Kaltsoyannis, J. Phys. Chem. C 126, 11426, 2022; Lukens et al., Chemical Science, 2023; and Itoh et al., Journal of Luminescence, 2009).", "With spin–orbit coupling a gap in r²SCAN+U is usually too narrow, unless the bands are inverted, so it needn't be nearer the real one than the gap without.", "r²SCAN+U can choose the wrong magnetic order, or give one to a crystal that really has none.", "With a U, an order of the f orbitals can distort a crystal far more than it really does."], "caution": "Some of these results are doubtful; see the notes after them.", "values": {"electron_mass_mₑ": 4.2, "electron_masses_by_direction_mₑ": {"along a": 2.8, "along b": 2.9, "along c": "over 50"}, "electron_density_of_states_mass_mₑ": 4.7, "effective_density_of_conduction_states_at_300_K_per_cm3": 2.6e+20, "distance_to_the_next_conduction_band_of_its_spin_eV": 0.0, "distance_to_the_conduction_bottom_of_the_other_spin_eV": 0.36, "hole_mass_mₑ": 30, "hole_masses_by_direction_mₑ": {"along a": 14, "along c": 40, "along b": "over 50"}, "hole_density_of_states_mass_mₑ": 9.1, "effective_density_of_valence_states_at_300_K_per_cm3": 6.8e+20, "distance_to_the_next_valence_band_of_its_spin_eV": 0.0, "distance_to_the_valence_top_of_the_other_spin_eV": 2.68}, "structure": {"cell": {"a": 12.483, "b": 12.387, "c": 8.739, "beta": 90}, "sites": [["Ba", "4i", 0.2456, 0, 0.2492], ["Ba", "4i", 0.2544, 0, 0.7448], ["Ba", "8j", 0.0051, 0.2499, 0.2517], ["Ca", "2a", 0, 0, 0], ["Ca", "2d", 0, 0.5, 0.5], ["U", "2b", 0, 0.5, 0], ["U", "2c", 0, 0, 0.5], ["U", "4e", 0.25, 0.25, 0], ["U", "4f", 0.25, 0.25, 0.5], ["O", "4i", 0.0393, 0, 0.7339], ["O", "4i", 0.4624, 0, 0.2287], ["O", "8j", 0.1222, 0.122, 0.4527], ["O", "8j", 0.1241, 0.3756, 0.0453], ["O", "8j", 0.1316, 0.3701, 0.4565], ["O", "8j", 0.1341, 0.1321, 0.043], ["O", "8j", 0.2082, 0.2508, 0.7605]], "relaxed_in": "r²SCAN+U (U = 1 eV on uranium)", "starting_structure": "a calculated one from the Alexandria database"}, "ground_state": {"method": "r²SCAN+U", "program": "dft", "energy_above_hull_meV_per_atom": 0, "magnetic_order": "ferromagnetic", "kind_of_order_is_decided_in_this_method": false}, "notes_on_the_results": {"notes": ["Spin–orbit coupling, which is left out, takes much of r²SCAN+U's gap, so the real masses may be far from these, and even several times lighter.", "Electrons: 2.82 mₑ along a, 2.87 along b and 180 along c, with a harmonic mean of 4.24. Their density-of-states mass, that of one band with both spins which would hold as many carriers as all their valleys do, is 4.74 mₑ. At the edge's own wavevector, the next band of its spin lies 0.01 eV higher. Among the states within 0.1 eV of the edge, that vertical distance falls to zero. The other spin's edge lies about 0.36 eV higher.", "Holes: 14.0 mₑ along a, 40.2 along c and 350 along b, with a harmonic mean of 30.3. Their density-of-states mass, that of one band with both spins which would hold as many carriers as all their valleys do, is 9.06 mₑ. At the edge's own wavevector, the next band of its spin lies 0.06 eV lower. Among the states within 0.1 eV of the edge, that vertical distance falls to zero. The other spin's edge lies about 2.68 eV lower.", "The gap of these bands, 0.67 eV, is well under HSE06's, 1.76, so their edges may be other states than the real ones, or have other shapes.", "The remaining notes are on the crystal's structure and ground state.", "The crystal's relaxation began in space group Im-3m with 20 atoms in the primitive cell, and didn't keep that symmetry."], "on_the_method": {"known_error": "We have no test on magnets or on bands as narrow as its electrons' and holes', whose masses depend strongly on the functional and the U, and whose real carriers often hop as small polarons."}}, "run_times": {"this_property": ["r²SCAN+U single point with band energies, 7 runs (40 atoms, 54 k-points, spin-polarised): from 4.1 min (bands at 32 k-points) to 14 min (bands at 160 k-points) on 16 vCPUs, summing to 59 min.", "BoltzTraP2, band interpolation and Boltzmann transport (40 atoms, 14 bands, 379 irreducible k-points): 7 s on 4 vCPUs (AMD EPYC).", "Together these used 16 vCPU-hours."]}}